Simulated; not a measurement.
{"formula": "CsPbBr3", "space_group": "Pnma", "property": "refractive index and optical absorption", "method": {"name": "r²SCAN+rVV10 by independent particles, moved to HSE06's gap, without excitons, local fields, phonons or spin–orbit coupling", "program": "dft", "known_error": "In our tests on 54 crystals with direct gaps over 1.2 eV, it missed the refractive index measured below the gap by 3% on average, while Abbe numbers were about a quarter too high, and absorption near the edge was often only half the measured."}, "notes": ["If p, d or f levels of Pb form a band edge, spin–orbit coupling mixes them, which can shrink the spread between polarisations.", "The onsets share the error of HSE06's gap. In our tests on 56 compounds of Tl, Pb or Bi, HSE06 without spin–orbit coupling missed the measured gap by 0.5 eV on average, and was usually too wide.", "If this is a halide perovskite, its gap with the coupling is far too narrow: in our tests by 0.5 eV with germanium, and in static cubic cells by 1.1 to 2.1 with tin and 1.5 with lead.", "The remaining notes are on the crystal's structure and ground state.", "A real form can lie above another if it is made at high pressure or temperature. DFT can also misrank two forms, as r²SCAN puts rutile above anatase, and hcp Co above bcc.", "Without spin–orbit coupling, the gap in r²SCAN+rVV10 of a halide of Tl or Pb is typically about 10% too narrow.", "With spin–orbit coupling a gap in r²SCAN+rVV10 is usually too narrow, so it needn't be nearer the real one than the gap without."], "caution": "Some of these results are doubtful; see the notes after them.", "structure": {"cell": {"a": 8.435, "b": 11.732, "c": 7.909}, "sites": [["Cs", "4c", 0.0725, 0.25, 0.4746], ["Pb", "4a", 0, 0, 0], ["Br", "4c", 0.4957, 0.25, 0.5696], ["Br", "8d", 0.196, 0.5361, 0.6892]], "relaxed_in": "r²SCAN+rVV10", "starting_structure": "a measured one from the Crystallography Open Database"}, "values": {"refractive_index_at_long_wavelengths": 2.04, "electronic_permittivity": 4.18, "refractive_index_at_589_nm": 2.18, "refractive_index_at_589_nm_by_polarisation": {"along a": 2.18, "along b": 2.21, "along c": 2.15}, "birefringence_at_long_wavelengths": 0.045, "birefringence_at_589_nm": 0.066, "abbe_number": null, "onset_of_direct_absorption_at_1_per_μm_eV": 2.72, "onset_above_band_gap_eV": 0.09, "onset_of_direct_absorption_at_10_per_μm_eV": 3.4, "direct_absorption_at_589_nm_per_μm": 0, "efficiency_of_an_ideal_solar_cell_0.5_μm_thick_by_direct_absorption_percent": 8.2}, "ground_state": {"method": "r²SCAN+rVV10", "program": "dft", "energy_above_hull_meV_per_atom": 14, "magnetic_order": "none"}, "notes_on_the_results": {"notes": ["Every transition is moved up by 0.30 eV, which makes the least direct gap 2.64 eV, as in HSE06. That is also its band gap.", "The transition across r²SCAN+rVV10's least direct gap, at Γ, is allowed: its Kane energy 2|p|²/m is 2.27 eV, as a mean over polarisations (0.00 along a, 0.00 along b and 6.8 along c). Another strong transition lies only 0.06 eV higher, and isn't counted.", "Some polarisation reaches 1 per μm at 2.67 eV, and at 2.87 eV all of them do, a spread of 0.20 eV. By axis, it is first reached at 2.87 eV along a, 2.72 eV along b and 2.67 eV along c.", "Up to 10 eV, the mean ε₂, smoothed by 0.1 eV, has peaks of 5.7 at 5.1 eV and 4.0 at 8.3 eV.", "The mean index rises by 0.1444 from 656 to 486 nm, for an Abbe number of 8.2, which doesn't count, since the crystal absorbs at or near those wavelengths.", "Sunlight (AM1.5G) offers 4.6 mA/cm² above the band gap of 2.64 eV, of which a film 500 nm thick on a mirror, with no reflection at its front, absorbs 3.8. With only the radiative loss of a perfect absorber with that gap, a film's efficiency would be 8.2%.", "Spin–orbit coupling, which is left out, narrows the least direct gap by 1.14 eV, and may move the onsets by as much. The absorption at 589 nm could then be much stronger. A solar cell's efficiency could be far from this one.", "The remaining notes are on the crystal's structure and ground state.", "The crystal lies 14 meV per atom above another structure of this formula, one from the Materials Project in space group Pnma too but with its atoms arranged differently."]}, "run_times": {"this_property": ["HSE06 single point with band energies (20 atoms, 18 k-points, bands at 3 k-points): 26 s on 32 vCPUs (Intel Xeon).", "r²SCAN+rVV10 single point with independent-particle optics (20 atoms, 24 k-points, 12-point k-mesh for the optics, 219 bands, k·p interpolation between the k-points): 2.1 min on 4 vCPUs (AMD EPYC).", "r²SCAN+rVV10 single point with independent-particle optics (20 atoms, 24 k-points, 1 k-point for the optics, 43 empty bands): 51 s on 4 vCPUs (AMD EPYC).", "Together these used 26 vCPU-minutes."]}}